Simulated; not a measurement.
{"series": "Wet etching by HF, with no further water molecules: Si–SiH₃, with H or OH on the centre", "what_changes": "the number of OH groups on the centre", "about": "These values are gathered from the members' own records, and the series may have further members that aren't given here. A pair of members is compared in the methods that have both. The methods disagree on it if two put it in opposite orders, each by more than any stated margin, and it's otherwise too close to tell if one is within that margin. Signs are counted likewise. A percentage is null where the mean size is within the margin. Agreement between methods doesn't show that they're right.", "quantities": [{"quantity": "the free-energy barrier at 25 °C, in kJ/mol, as the largest rise from the separate reactants, their complex or an intermediate", "methods_and_checks": ["Each cluster is a free molecule, whose name gives the bond that breaks after a dash, or as atoms 1 and 2 of its SMILES, and one step's rate isn't a film's etch rate. The functionals' values are def2-TZVPD single points by PySCF 2.15.1, in SMD water unless another continuum is named, on B3LYP-D4's structures, which a learned potential proposed, and with B3LYP-D4's vibrations. Any CCSD(T) is Psi4 1.11's DLPNO, with MP2's correction to the basis limit and ωB97M-V's solvation. The separate reactants are the cluster alone, and the etchant with its waters, each at 1 mol/L but for water, which is pure. Every method's barrier is along the path whose top is the lowest found by ωB97M-V, though it may start from a minimum beside that path, and every method's highest free energy is on that same path, which needn't be the lowest by the other methods. These calculations missed their check against measurements. ωB97M-V's barriers are 13 kJ/mol (17%) off on average for molecules in water, and order 49 of 53 clearly different pairs rightly, but its differences are about as far off as the measured ones are large. Against films' etch rates it's 27 kJ/mol (30%) off for Si, Ge and their compounds, and 44 (54%) too low for metals' oxides. It orders only 24 of 35 clear pairs of films rightly, and wrongly makes nitride faster than silica in dilute HF, and Ge slower than Si in H₂O₂."], "members": [{"member": "SiH₃–SiH₃", "note": "Direct.", "ωB97M-V": 186.9, "PBE0-D3(BJ)": 184.6, "r²SCAN-D4": 171.3, "LC-ωPBE-D3(BJ)": 189.6, "CCSD(T)": 200.9, "ωB97M-V in C-PCM": 189.7}, {"member": "Si(OH)₃–SiH₃", "note": "Direct.", "ωB97M-V": 163.3, "PBE0-D3(BJ)": 159.6, "r²SCAN-D4": 140.4, "LC-ωPBE-D3(BJ)": 166.1, "CCSD(T)": 177.5, "ωB97M-V in C-PCM": 164.5}], "agreement": {"margin": 4.0, "all methods": {"on_each_member's_sign": {"agree": 2, "disagree": 0}, "on_each_pair's_order": {"agree": 1, "disagree": 0}}, "PBE0-D3(BJ) against ωB97M-V": {"on_each_member's_sign": {"agree": 2, "disagree": 0}, "on_each_pair's_order": {"agree": 1, "disagree": 0}, "mean_difference": -3.0, "mean_absolute_difference_as_percent_of_the_mean_size": 1.7, "mean_absolute_difference_in_changes_between_members_as_percent_of_their_mean_size": 5.9}, "r²SCAN-D4 against ωB97M-V": {"on_each_member's_sign": {"agree": 2, "disagree": 0}, "on_each_pair's_order": {"agree": 1, "disagree": 0}, "mean_difference": -19.2, "mean_absolute_difference_as_percent_of_the_mean_size": 11.0, "mean_absolute_difference_in_changes_between_members_as_percent_of_their_mean_size": 30.9}, "LC-ωPBE-D3(BJ) against ωB97M-V": {"on_each_member's_sign": {"agree": 2, "disagree": 0}, "on_each_pair's_order": {"agree": 1, "disagree": 0}, "mean_difference": 2.75, "mean_absolute_difference_as_percent_of_the_mean_size": 1.6, "mean_absolute_difference_in_changes_between_members_as_percent_of_their_mean_size": 0.4}, "CCSD(T) against ωB97M-V": {"on_each_member's_sign": {"agree": 2, "disagree": 0}, "on_each_pair's_order": {"agree": 1, "disagree": 0}, "mean_difference": 14.1, "mean_absolute_difference_as_percent_of_the_mean_size": 8.1, "mean_absolute_difference_in_changes_between_members_as_percent_of_their_mean_size": 0.8}, "ωB97M-V in C-PCM against ωB97M-V": {"on_each_member's_sign": {"agree": 2, "disagree": 0}, "on_each_pair's_order": {"agree": 1, "disagree": 0}, "mean_difference": 2.0, "mean_absolute_difference_as_percent_of_the_mean_size": 1.1, "mean_absolute_difference_in_changes_between_members_as_percent_of_their_mean_size": 6.8}}}, {"quantity": "the path's highest free energy above the separate reactants at 25 °C, in kJ/mol", "methods_and_checks": ["Each cluster is a free molecule, whose name gives the bond that breaks after a dash, or as atoms 1 and 2 of its SMILES, and one step's rate isn't a film's etch rate. The functionals' values are def2-TZVPD single points by PySCF 2.15.1, in SMD water unless another continuum is named, on B3LYP-D4's structures, which a learned potential proposed, and with B3LYP-D4's vibrations. Any CCSD(T) is Psi4 1.11's DLPNO, with MP2's correction to the basis limit and ωB97M-V's solvation. The separate reactants are the cluster alone, and the etchant with its waters, each at 1 mol/L but for water, which is pure. Every method's barrier is along the path whose top is the lowest found by ωB97M-V, though it may start from a minimum beside that path, and every method's highest free energy is on that same path, which needn't be the lowest by the other methods. These calculations missed their check against measurements. ωB97M-V's barriers are 13 kJ/mol (17%) off on average for molecules in water, and order 49 of 53 clearly different pairs rightly, but its differences are about as far off as the measured ones are large. Against films' etch rates it's 27 kJ/mol (30%) off for Si, Ge and their compounds, and 44 (54%) too low for metals' oxides. It orders only 24 of 35 clear pairs of films rightly, and wrongly makes nitride faster than silica in dilute HF, and Ge slower than Si in H₂O₂."], "members": [{"member": "SiH₃–SiH₃", "ωB97M-V": 186.9, "PBE0-D3(BJ)": 184.6, "r²SCAN-D4": 171.3, "LC-ωPBE-D3(BJ)": 189.6, "CCSD(T)": 200.9, "ωB97M-V in C-PCM": 189.7}, {"member": "Si(OH)₃–SiH₃", "ωB97M-V": 163.3, "PBE0-D3(BJ)": 159.6, "r²SCAN-D4": 140.4, "LC-ωPBE-D3(BJ)": 166.1, "CCSD(T)": 177.5, "ωB97M-V in C-PCM": 164.5}], "agreement": {"margin": 4.0, "all methods": {"on_each_member's_sign": {"agree": 2, "disagree": 0}, "on_each_pair's_order": {"agree": 1, "disagree": 0}}, "PBE0-D3(BJ) against ωB97M-V": {"on_each_member's_sign": {"agree": 2, "disagree": 0}, "on_each_pair's_order": {"agree": 1, "disagree": 0}, "mean_difference": -3.0, "mean_absolute_difference_as_percent_of_the_mean_size": 1.7, "mean_absolute_difference_in_changes_between_members_as_percent_of_their_mean_size": 5.9}, "r²SCAN-D4 against ωB97M-V": {"on_each_member's_sign": {"agree": 2, "disagree": 0}, "on_each_pair's_order": {"agree": 1, "disagree": 0}, "mean_difference": -19.2, "mean_absolute_difference_as_percent_of_the_mean_size": 11.0, "mean_absolute_difference_in_changes_between_members_as_percent_of_their_mean_size": 30.9}, "LC-ωPBE-D3(BJ) against ωB97M-V": {"on_each_member's_sign": {"agree": 2, "disagree": 0}, "on_each_pair's_order": {"agree": 1, "disagree": 0}, "mean_difference": 2.75, "mean_absolute_difference_as_percent_of_the_mean_size": 1.6, "mean_absolute_difference_in_changes_between_members_as_percent_of_their_mean_size": 0.4}, "CCSD(T) against ωB97M-V": {"on_each_member's_sign": {"agree": 2, "disagree": 0}, "on_each_pair's_order": {"agree": 1, "disagree": 0}, "mean_difference": 14.1, "mean_absolute_difference_as_percent_of_the_mean_size": 8.1, "mean_absolute_difference_in_changes_between_members_as_percent_of_their_mean_size": 0.8}, "ωB97M-V in C-PCM against ωB97M-V": {"on_each_member's_sign": {"agree": 2, "disagree": 0}, "on_each_pair's_order": {"agree": 1, "disagree": 0}, "mean_difference": 2.0, "mean_absolute_difference_as_percent_of_the_mean_size": 1.1, "mean_absolute_difference_in_changes_between_members_as_percent_of_their_mean_size": 6.8}}}, {"quantity": "the free energy of the whole reaction with the neutral reagent, between separate molecules with no explicit water at 25 °C, in kJ/mol", "methods_and_checks": ["Each cluster is a free molecule, whose name gives the bond that breaks after a dash, or as atoms 1 and 2 of its SMILES, and one step's rate isn't a film's etch rate. The functionals' values are def2-TZVPD single points by PySCF 2.15.1, in SMD water unless another continuum is named, on B3LYP-D4's structures, which a learned potential proposed, and with B3LYP-D4's vibrations. Any CCSD(T) is Psi4 1.11's DLPNO, with MP2's correction to the basis limit and ωB97M-V's solvation. The separate reactants are the cluster alone, and the etchant with its waters, each at 1 mol/L but for water, which is pure.", "Against eight measured equilibria, ωB97M-V's net reactions are 28 kJ/mol (109%) too favourable for the four in which HF replaces a borate's OH, and 6 (47%) off on average for the rest.", "Against the NBS tables (Wagman et al., J. Phys. Chem. Ref. Data 11, Suppl. 2, 1982), ωB97M-V in SMD hydrates a lone HF 14 kJ/mol (43%) too weakly, and a water 4 kJ/mol (16%) too strongly, which by itself makes the side with HF too high."], "members": [{"member": "SiH₃–SiH₃", "ωB97M-V": -116.2, "PBE0-D3(BJ)": -93.1, "r²SCAN-D4": -108.8, "LC-ωPBE-D3(BJ)": -101.3, "CCSD(T)": -111.1, "ωB97M-V in C-PCM": -117.5}, {"member": "Si(OH)₃–SiH₃", "ωB97M-V": -163.8, "PBE0-D3(BJ)": -142.8, "r²SCAN-D4": -160.7, "LC-ωPBE-D3(BJ)": -148.9, "CCSD(T)": -160.9, "ωB97M-V in C-PCM": -165.5}], "agreement": {"margin": 4.0, "all methods": {"on_each_member's_sign": {"agree": 2, "disagree": 0}, "on_each_pair's_order": {"agree": 1, "disagree": 0}}, "PBE0-D3(BJ) against ωB97M-V": {"on_each_member's_sign": {"agree": 2, "disagree": 0}, "on_each_pair's_order": {"agree": 1, "disagree": 0}, "mean_difference": 22.1, "mean_absolute_difference_as_percent_of_the_mean_size": 15.8, "mean_absolute_difference_in_changes_between_members_as_percent_of_their_mean_size": 4.4}, "r²SCAN-D4 against ωB97M-V": {"on_each_member's_sign": {"agree": 2, "disagree": 0}, "on_each_pair's_order": {"agree": 1, "disagree": 0}, "mean_difference": 5.25, "mean_absolute_difference_as_percent_of_the_mean_size": 3.8, "mean_absolute_difference_in_changes_between_members_as_percent_of_their_mean_size": 9.0}, "LC-ωPBE-D3(BJ) against ωB97M-V": {"on_each_member's_sign": {"agree": 2, "disagree": 0}, "on_each_pair's_order": {"agree": 1, "disagree": 0}, "mean_difference": 14.9, "mean_absolute_difference_as_percent_of_the_mean_size": 10.6, "mean_absolute_difference_in_changes_between_members_as_percent_of_their_mean_size": 0.0}, "CCSD(T) against ωB97M-V": {"on_each_member's_sign": {"agree": 2, "disagree": 0}, "on_each_pair's_order": {"agree": 1, "disagree": 0}, "mean_difference": 4.0, "mean_absolute_difference_as_percent_of_the_mean_size": 2.9, "mean_absolute_difference_in_changes_between_members_as_percent_of_their_mean_size": 4.6}, "ωB97M-V in C-PCM against ωB97M-V": {"on_each_member's_sign": {"agree": 2, "disagree": 0}, "on_each_pair's_order": {"agree": 1, "disagree": 0}, "mean_difference": -1.5, "mean_absolute_difference_as_percent_of_the_mean_size": 1.1, "mean_absolute_difference_in_changes_between_members_as_percent_of_their_mean_size": 0.8}}}]}